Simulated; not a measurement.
{"formula": "CuRuO4", "space_group": "P2_1/c", "property": "Bader charges", "method": {"name": "r²SCAN+U (U = 3 eV on Cu), with Bader's analysis of the density", "program": "our DFT code", "known_error": "In our tests on over 100 crystals, our DFT code's and VASP's mean charges of an element differed by 0.01 e in the median, and by about 0.3 e at most, in perchlorates, where our DFT code's match a calculation with all the electrons."}, "notes": ["Sites are numbered by element in the order of the structure's list, and are given only where an element's atoms differ by 0.05 e or more.", "A Bader charge is not an oxidation state: in a salt it's usually smaller, and in an alloy it also counts how the atoms share the space.", "Our own script averages the atoms' charges, and gives any maximum of the density on a bond between two like atoms of a non-metal or metalloid to those atoms.", "Electrons between the atoms, as in an electride, count as an atom's unless the density has a maximum there.", "The remaining notes are on the crystal's structure and ground state.", "r²SCAN+U can choose the wrong magnetic order, or give one to a crystal that really has none."], "caution": "The crystal's structure or ground state is in some doubt; see the notes after the results.", "values": {"mean_charges_e": {"Cu": 1.3, "Ru": 2.25, "O": -0.89}, "charges_of_unlike_sites_e": {"O1": -0.86, "O2": -0.91}, "mean_basin_volumes_Å3": {"Cu": 8.8, "Ru": 9.4, "O": 11.0}}, "structure": {"cell": {"a": 5.317, "b": 4.486, "c": 5.532, "beta": 109.03}, "sites": [["Cu", "2a", 0, 0, 0], ["Ru", "2d", 0.5, 0, 0.5], ["O", "4e", 0.1816, 0.1974, 0.3943], ["O", "4e", 0.3503, 0.7171, 0.6776]], "relaxed_in": "r²SCAN+U (U = 3 eV on Cu)", "starting_structure": "a calculated one from the Alexandria database"}, "ground_state": {"method": "r²SCAN+U", "program": "our DFT code", "energy_above_hull_meV_per_atom": 46, "magnetic_order": "ferrimagnetic", "kind_of_order_is_decided_in_this_method": false}, "notes_on_the_results": {"notes": ["The remaining notes are on the crystal's structure and ground state.", "The magnetic order is undecided, since the lowest states are too close to rank with confidence.", "The crystal comes out as a metal with its U, which suits insulators: a U favours moments, and an order of charges or orbitals that would open a gap can be missed.", "The ground state leaves out spin–orbit coupling, which is strong on Ru, and can change or remove the moments, and with them the order and any gap."]}, "run_times": {"this_property": ["Our DFT code, r²SCAN+U single point with Bader charges (12 atoms, 720 k-points, spin-polarised): 49 s on 16 vCPUs (AMD EPYC)."]}}